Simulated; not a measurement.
{"formula": "NbIrB3", "space_group": "Cmcm", "property": "electric field gradients and quadrupole couplings", "method": {"name": "r²SCAN", "program": "dft", "known_error": "These runs use's own PAW data, which differ from the ground state's."}, "notes": ["The gradients are for atoms at rest. Vzz is the tensor's principal value of largest size. A coupling is the size of eQVzz/h, for the isotope's tabulated quadrupole moment Q (Stone, IAEA, INDC(NDS)-0833, 2021). A site's number counts its element's sites in the structure's order.", "Spin–orbit coupling is left out, which can move the gradients at and beside Ir. In our tests it moved some heavy elements' by next to nothing, and Bi's in Bi₂Se₃ by over half."], "caution": "Some of these results are doubtful; see the notes after them.", "structure": {"cell": {"a": 3.309, "b": 18.276, "c": 3.17}, "sites": [["Nb", "4c", 0, 0.0734, 0.25], ["Ir", "4c", 0, 0.7969, 0.25], ["B", "4c", 0, 0.376, 0.25], ["B", "4c", 0, 0.4752, 0.25], ["B", "4c", 0, 0.6779, 0.25]], "relaxed_in": "r²SCAN", "starting_structure": "a calculated one from the Alexandria database"}, "values": {"sites": {"Nb": {"Vzz_1e21_V_per_m2": 4.23, "asymmetry": 0.01, "isotope": "93Nb", "quadrupole_coupling_size_MHz": 32.7, "highest_NQR_line_MHz": 5.45}, "Ir": {"Vzz_1e21_V_per_m2": -11.1, "asymmetry": 0.51, "Vzz_axis": "along b (towards a neighbouring B)", "isotope": "191Ir", "quadrupole_coupling_size_MHz": 219, "highest_NQR_line_MHz": 114}, "B1": {"Vzz_1e21_V_per_m2": -0.14, "asymmetry": 0.22, "isotope": "11B", "quadrupole_coupling_size_MHz": 0.141, "highest_NQR_line_MHz": 0.071}, "B2": {"Vzz_1e21_V_per_m2": 0.08, "asymmetry": 0.81, "isotope": "11B", "quadrupole_coupling_size_MHz": 0.076, "highest_NQR_line_MHz": 0.042}, "B3": {"Vzz_1e21_V_per_m2": -0.38, "asymmetry": 0.5, "isotope": "11B", "quadrupole_coupling_size_MHz": 0.375, "highest_NQR_line_MHz": 0.195}}}, "ground_state": {"method": "r²SCAN", "program": "dft", "energy_above_hull_meV_per_atom": 47, "magnetic_order": "none"}, "notes_on_the_results": {"notes": ["By Löwdin's projections in the DFT code, Ir's d orbitals hold 7.85 electrons, and dxy + dx²−y² − (dxz + dyz)/2 − dz² is +0.14, with z along the axis of Vzz. These counts move charge from anions to cations, so they compare only between sites with like neighbours, and to about 0.03 electron. A positive imbalance makes Vzz more positive, but uneven p orbitals, which aren't counted, often outweigh it.", "The gradient at Ir is less sure than the known error says.", "At Nb, B1, B2 and B3, a coarser mesh of k-points may change the gradient by up to a quarter, or by 0.04 × 10²¹ V/m² where it is small.", "Where the asymmetry is near 1, Vzz's sign and axis say little."]}, "run_times": {"this_property": ["r²SCAN single point with electric field gradients (10 atoms, 4,104 k-points): 67 s on 4 vCPUs (Intel Xeon).", "r²SCAN single point with electric field gradients on a coarser k-mesh as a check (10 atoms, 1,920 k-points): 24 s on 4 vCPUs (Intel Xeon).", "r²SCAN single point (10 atoms, 880 k-points): 22 s on 4 vCPUs (AMD EPYC).", "Together these used 7.5 vCPU-minutes."]}}